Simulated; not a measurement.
{"formula": "ScAu4", "space_group": "I4/m", "property": "phonon-limited electrical resistivity", "method": {"name": "Harmonic phonons and their coupling to the electrons by linear response in PBEsol, with spin–orbit coupling, and then the Boltzmann equation, whose result our own script scales to the converged plasma energy", "program": "dft", "known_error": "In our tests on 16 heavy metals it gave 0.6 to 1.3 times the measured resistivities, and typically 0.85 times."}, "notes": ["The mesh of phonons stands for a supercell 12 Å wide. The electrons' smearing of 0.4 eV, with which the phonons were calculated, can hide a weak charge-density wave. For the sums over the Fermi surface, the phonons and their coupling were interpolated onto a much denser mesh.", "The resistivity that is given without an axis is the inverse of the conductivity's mean over directions, the mean free path is a mean too, and the plasma energy a root mean square.", "In our tests on 19 superconductors, which were without spin–orbit coupling, λ in PBEsol missed the value inferred from experiment by a factor of 1.4 on average.", "It's in PBEsol since we don't run r²SCAN's linear response with spin–orbit coupling."], "caution": "Some of these results are doubtful; see the notes after them.", "values": {"resistivity_300K_microohm_cm": 11, "resistivity_by_axis_300K_microohm_cm": {"a": 11, "c": 10}, "resistivity_rise_300K_percent_per_K": 0.35, "resistivity_77K_microohm_cm": 2.1, "resistivity_of_8nm_wire_along_best_of_three_axes_300K_microohm_cm": 26, "current_weighted_mean_free_path_300K_nm": 18, "drude_lifetime_300K_fs": 23, "electronic_thermal_conductivity_by_wiedemann_franz_300K_W_per_m_K": 68, "plasma_energy_eV": 4.4, "plasma_energy_by_axis_eV": {"a": 4.4, "c": 4.5}, "root_mean_square_fermi_speed_1e6_m_per_s": 0.67, "states_of_both_spins_at_fermi_level_per_eV_per_atom": 0.28, "electron_phonon_coupling_lambda": 0.18, "transport_electron_phonon_coupling": 0.18, "phonon_energy_below_which_half_of_the_transport_coupling_lies_meV": 9.9, "phonon_energy_below_which_half_of_the_resistivity_at_77K_lies_meV": 9.3}, "structure": {"cell": {"a": 6.611, "c": 4.051}, "sites": [["Sc", "2a", 0, 0, 0], ["Au", "8h", 0.203, 0.3976, 0]], "relaxed_in": "r²SCAN", "starting_structure": "a calculated one from the Materials Project"}, "ground_state": {"method": "r²SCAN", "program": "dft", "energy_above_hull_meV_per_atom": 0, "magnetic_order": "none"}, "notes_on_the_results": {"notes": ["The values aren't for the structure given, but for the one to which it relaxes again in PBEsol without spin–orbit coupling, where its volume is 2.7% smaller.", "In μΩ cm, the resistivity is 1207 times the transport coupling, λ_tr, over the square of the plasma energy in eV, times 0.97 for how fully 300 K excites the phonons, and times 0.99 for the rest: the current favours the states that scatter least, and the bands change within kT of the Fermi level. The rise with temperature and the value at 77 K are by Ziman's formula, which at 77 K lay 10 to 80% above the full Boltzmann equation in our tests.", "The wire is a square one along c, the best of three directions at right angles, whose walls scatter every electron diffusely. Wires in other directions may differ: in our two tests on cubic metals, they gave up to 7% more in NiAl, and about twice as much in ReO₃.", "The mean free path isn't scaled to the converged plasma energy, and its convergence with the mesh for the Fermi surface wasn't checked. With an eighth of the points on the mesh for the Fermi surface, the resistivity comes out within 1%, and the wire's differs by under 1%. The full mesh's density of states is within 3% of the converged one. The phonons' own mesh wasn't refined. The phonons were calculated directly at none of the wavevectors that would double the primitive cell, so an instability there could be missed."]}, "run_times": {"this_property": ["PBEsol single point, 2 runs (5 atoms): 5 s (96 k-points) and 14 s (1,215 k-points) on 4 vCPUs (AMD EPYC).", "PBEsol relaxation (5 atoms, 500 k-points, 5 steps): 17 s on 4 vCPUs (AMD EPYC).", "PBEsol+SOC DFPT electron–phonon coupling with its ground state, Boltzmann resistivity and Eliashberg equations (5 atoms, 9×9×9 k-mesh, 3×3×3 q-mesh, 20×20×20 fine k- and q-mesh): 3.3 h on 60 vCPUs (Intel Xeon).", "Together these used 199 vCPU-hours."]}}